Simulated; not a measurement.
{"material": "amorphous W₄₀Pb₃₆Te₂₄ oxide", "nominal_atomic_percent": {"O": 67.11, "Pb": 11.84, "Te": 7.89, "W": 13.16}, "how_its_cells_were_made": "The learned potential PET-MAD-S 1.6 cooled 6 melts of about 101 atoms (starting temperature 3800 to 4400 K) at 84 to 97 K/ps, with its pressure corrected to DFT's, to 45% of their starting temperature, and then to 300 K in a few ps. VASP, in r²SCAN+rVV10 without spin, then relaxed each glass's atoms and volume at 0 K. Springs kept the hot anions from pairing. So fast a quench leaves more disorder than a real glass has, and the composition may really crystallise or unmix.", "cell": "Number 2 of 6. One cell's values scatter about the glass's.", "atoms_in_the_cell": {"O": 67, "Pb": 12, "Te": 8, "W": 13}, "structure": {"method": "A learned potential's quench, last relaxed in r²SCAN+rVV10 by our DFT code.", "cubic_cell_side_angstrom": 11.767, "positions_angstrom": {"O": [[0.68, 3.37, 10.33], [3.31, 4.91, 9.55], [3.35, 10.34, 10.13], [1.76, 1.55, 0.33], [5.63, 4.82, 2.88], [7.03, 11.17, 10.22], [10.56, 5.52, 8.59], [5.75, 10.76, 3.34], [11.22, 1.45, 7.45], [2.86, 9.97, 5.43], [9.88, 8.07, 8.04], [9.45, 0.5, 5.53], [5.08, 0.22, 5.8], [8.0, 5.51, 4.2], [2.98, 4.9, 3.71], [8.35, 6.48, 9.93], [1.28, 6.41, 1.96], [2.65, 8.46, 11.5], [5.71, 9.34, 5.7], [8.38, 10.18, 2.95], [2.16, 9.51, 8.0], [5.04, 3.71, 8.39], [7.85, 11.33, 7.55], [0.38, 5.59, 4.52], [2.64, 0.45, 7.33], [1.59, 3.88, 1.47], [5.99, 2.51, 10.59], [0.47, 9.96, 10.25], [3.91, 3.23, 6.31], [8.49, 0.64, 1.01], [0.52, 11.29, 5.34], [9.32, 9.71, 10.43], [5.87, 3.05, 4.63], [1.62, 3.69, 7.65], [7.3, 8.83, 8.61], [6.59, 4.49, 6.43], [10.54, 5.35, 11.18], [3.13, 5.91, 6.91], [10.02, 6.41, 5.81], [2.11, 10.7, 1.14], [10.24, 5.06, 2.43], [10.89, 1.94, 1.39], [1.18, 7.31, 9.45], [6.44, 2.47, 1.55], [5.5, 6.51, 5.03], [10.81, 10.69, 0.7], [3.95, 7.72, 9.14], [4.56, 11.73, 0.14], [4.15, 4.11, 0.33], [5.93, 5.32, 10.52], [11.28, 0.88, 10.57], [1.21, 0.82, 2.94], [1.93, 8.97, 3.37], [7.68, 5.76, 1.16], [11.17, 9.56, 3.56], [3.39, 2.38, 10.09], [6.77, 8.2, 2.48], [8.59, 2.27, 7.56], [0.44, 8.46, 5.91], [4.64, 9.28, 1.39], [0.44, 3.28, 3.45], [9.83, 11.38, 8.85], [8.62, 8.79, 5.64], [8.77, 2.52, 3.12], [9.86, 7.34, 0.95], [6.23, 7.98, 11.04], [8.91, 3.57, 0.32]], "Pb": [[0.44, 6.32, 6.78], [5.0, 0.53, 9.75], [4.29, 8.43, 4.07], [5.54, 6.66, 1.12], [0.68, 8.7, 1.42], [4.46, 2.91, 2.53], [9.2, 8.03, 3.5], [1.27, 1.6, 5.94], [10.13, 3.45, 9.8], [10.0, 4.17, 4.56], [10.12, 11.7, 3.02], [1.63, 5.31, 11.31]], "Te": [[6.48, 6.98, 9.53], [1.54, 1.71, 10.22], [6.79, 9.99, 1.89], [10.24, 6.99, 9.7], [6.51, 10.92, 5.21], [8.67, 7.31, 6.73], [3.54, 10.61, 7.07], [5.77, 2.77, 6.59]], "W": [[3.23, 4.39, 7.73], [1.35, 5.02, 3.11], [9.43, 5.63, 0.95], [2.49, 8.54, 9.57], [10.84, 10.89, 10.72], [0.86, 9.65, 4.71], [8.19, 2.32, 1.46], [6.32, 5.05, 4.54], [3.55, 10.24, 0.28], [4.82, 3.81, 10.46], [9.54, 0.83, 7.25], [0.78, 2.14, 1.89], [8.1, 10.36, 9.11]]}}, "density": {"method": "The volume that VASP's r²SCAN+rVV10 gave after the learned potential's quench.", "known_error": "It was 4% from the measured density (root mean square) in 45 oxide glasses and dense films.", "g_per_cm3": 7.1}, "thermal_conductivity": {"method": "Calculated by the harmonic theory of Allen and Feldman, in r²SCAN+rVV10 without spin, by our plane-wave PAW DFT code. That relaxed the cell's atoms again at its volume, to 0.003 eV/Å, and found its force constants by perturbation theory, at 500 eV and Γ. They were interpolated to 4×4×4 wavevectors, with the long-ranged forces of the Born charges. A mode's diffusivity sums its couplings to the others by the heat flux, and we gave that sum's delta function a Gaussian's standard deviation of 0.89 meV, which is four spacings of the lower half of the modes. The modes have Bose–Einstein statistics, and the structure is frozen at every temperature. Anharmonicity, the long free paths of sound waves, any electrons' heat and a film's interfaces are left out.", "known_error": "It usually reads low, and it failed its check on films. For about 55 bulk oxide glasses at room temperature, it gave a median 0.8 of the measured value, and 0.65 to 1.1 for eight in ten. About a quarter of those were measured as diffusivities, which we multiplied by our own heat capacities. For 19 oxide and nitride films the median was 0.8 too, but that range was 0.5 to 1.6, and it predicted the changes between one laboratory's films no better than assuming none. In–Zn and In–Ga–Zn oxides read 0.45 to 0.75, and no oxide of Hf or Zr could be checked. Other temperatures are nearly unchecked, and the cold values can be much lower still, as Si₃N₄'s was at 100 K.", "at_300_k_w_per_m_k": 0.38, "along_x_y_and_z_at_300_k_w_per_m_k": [0.406, 0.356, 0.378], "by_temperature_w_per_m_k": {"100 K": 0.242, "150 K": 0.294, "200 K": 0.331, "250 K": 0.359, "300 K": 0.38, "400 K": 0.409, "500 K": 0.426, "600 K": 0.437}}, "dielectric_response": {"method": "Perturbation theory in r²SCAN+rVV10 by our DFT code, on a shifted 2×2×2 mesh, with the ions' part from the harmonic modes at Γ. One soft mode can dominate that part in a cell.", "known_error": "These weren't themselves checked against measurements. In 356 oxide cells both constants were a median 2% above those of a method in VASP, whose static constant erred by about 25% against measured oxides. That one was 1.6 to 1.8 times too high for five of nine films with much La or Zr, and only 0.4 to 0.6 of the four highest measured constants, those of Nb₂O₅, SrTa₂O₆, LaLuO₃ and a bismuth borate.", "electronic_dielectric_constant": 4.25, "static_dielectric_constant": 21.0, "mean_born_charges_e": {"O": -2.08, "Pb": 3.41, "Te": 4.14, "W": 5.04}}, "run_times": ["r²SCAN+rVV10 relaxation, perturbation theory with a field and Allen–Feldman sums in our DFT code (100 atoms): 789 s on 16 vCPUs (AMD EPYC)."]}